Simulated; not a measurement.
{"formula": "Cs4SnSiSe6", "space_group": "Cm", "property": "Mössbauer parameters", "of": {"nucleus": "119Sn"}, "method": {"name": "r²SCAN+rVV10", "program": "dft", "known_error": "In our tests its isomer shifts missed 27 measured ones by 0.12 mm/s on average, and its splittings were typically a quarter off, and too large for tin(II)."}, "notes": ["The parameters are for atoms at rest. Velocities are for the γ ray of 23.87 keV. The splitting has the sign of eQVzz, for the excited level's tabulated quadrupole moment Q of −132 mb (Stone, IAEA, INDC(NDS)-0833, 2021).", "The isomer shift is against CaSnO₃ or SnO₂, from the density at the nucleus by a straight line that is fitted to the measured shifts of 27 sites. How well it ranks similar crystals hasn't been tested.", "Spin–orbit coupling is left out, which can move the gradients at and beside Sn. In our tests it moved some heavy elements' by next to nothing, and Bi's in Bi₂Se₃ by over half.", "Where the asymmetry is near 1, the signs and Vzz's axis say little.", "The remaining notes are on the crystal's structure and ground state.", "The gap in r²SCAN+rVV10 is typically 20 to 30% too narrow, by our tests."], "structure": {"cell": {"a": 14.231, "b": 7.406, "c": 10.339, "beta": 123.69}, "sites": [["Cs", "2a", 0, 0, 0], ["Cs", "2a", 0.1706, 0, 0.7276], ["Cs", "2a", 0.3831, 0, 0.54], ["Cs", "2a", 0.7785, 0, 0.1823], ["Sn", "2a", 0.6964, 0, 0.5479], ["Si", "2a", 0.4622, 0, 0.1805], ["Se", "2a", 0.29, 0, 0.1349], ["Se", "2a", 0.4728, 0, 0.974], ["Se", "2a", 0.6881, 0, 0.7797], ["Se", "2a", 0.885, 0, 0.5901], ["Se", "4b", 0.0663, 0.2552, 0.3476]], "relaxed_in": "r²SCAN+rVV10", "starting_structure": "a calculated one from the Open Quantum Materials Database"}, "values": {"sites": {"Sn": {"isomer_shift_mm_per_s": 1.49, "quadrupole_splitting_mm_per_s": 1.13, "Vzz_1e21_V_per_m2": -12.3, "asymmetry": 0.83, "Vzz_axis": "at 29° to its shortest bond (to Se)"}}}, "ground_state": {"method": "r²SCAN+rVV10", "program": "dft", "energy_above_hull_meV_per_atom": 4, "magnetic_order": "none"}, "notes_on_the_results": {"notes": ["By Löwdin's projections, Sn's valence shell holds 1.21 s and 2.08 p electrons, of which the p orbital along the axis of Vzz holds 0.73 electrons, and the two across it 0.68 each on average. These counts move charge from anions to cations, so they compare only between sites with like neighbours, and to about 0.03 electron. In our tests an imbalance of under 0.2 electron followed the gradient poorly. In a few test crystals an s electron was worth about +3.6 mm/s of shift, and a p electron −0.4.", "The remaining notes are on the crystal's structure and ground state.", "The crystal's relaxation began in space group P1 with 12 atoms in the primitive cell, and ended within 0.03 Å of the higher symmetry of space group Cm."]}, "run_times": {"this_property": ["r²SCAN+rVV10 single point with electric field gradients (12 atoms, 100 k-points): 38 s on 16 vCPUs (Intel Xeon).", "r²SCAN+rVV10 single point (12 atoms, 100 k-points): 31 s on 16 vCPUs (AMD EPYC).", "Together these used 18 vCPU-minutes."]}}